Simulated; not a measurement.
{"formula": "Cs(NH3)NH2", "space_group": "Pnma", "property": "large polarons", "method": {"name": "r²SCAN, by Fröhlich's model and Feynman's solution of it, from the band masses, the Born charges and the vibrations at Γ", "program": "dft", "known_error": "In our tests on six simple semiconductors and halides, the electrons' coupling lay within 20% of the value that follows from measurements in five (listed by Devreese, arXiv:cond-mat/0004497) and was half of it in CuCl (whose measured phonon we took from memory), and holes, edges of d or f bands and compounds of Pb, Bi or Po weren't tested."}, "notes": ["Masses are in electron masses, at the polar phonons' energy from each band edge, and α is the Fröhlich coupling. The model leaves out short-range forces, which can trap a carrier whatever its α.", "The remaining notes are on the crystal's structure and ground state.", "The gap in r²SCAN is typically 20 to 30% too narrow, by our tests."], "caution": "Some of these results are doubtful; see the notes after them.", "structure": {"cell": {"a": 7.015, "b": 5.636, "c": 9.813}, "sites": [["Cs", "4c", 0.2047, 0.25, 0.0541], ["N", "4c", 0.1217, 0.25, 0.3695], ["N", "4c", 0.387, 0.25, 0.7231], ["H", "4c", 0.1164, 0.25, 0.4738], ["H", "4c", 0.2426, 0.25, 0.7121], ["H", "4c", 0.2658, 0.25, 0.3522], ["H", "8d", 0.0882, 0.6009, 0.282]], "relaxed_in": "r²SCAN", "starting_structure": "a calculated one from the Materials Project"}, "values": {"electron_frohlich_coupling": null, "electron_polaron_binding_meV": null, "electron_polaron_mass_m_e": null, "hole_frohlich_coupling": null, "hole_polaron_binding_meV": null, "hole_polaron_mass_m_e": null, "mean_longitudinal_polar_phonon_meV": null}, "ground_state": {"method": "r²SCAN", "program": "dft", "energy_above_hull_meV_per_atom": 15, "magnetic_order": "none"}, "notes_on_the_results": {"notes": ["A polar vibration is so soft that the coupling depends on small errors in the forces. The lowest polar one lies at 20 cm⁻¹, and its kinetic energy is 89% Cs. Adding (2.5 meV)² to the square of each vibration's energy changes the coupling by more than our limit of 8%.", "ε∞ is 2.67 and ε₀ is too large to be sure of, and 1/ε∞ − 1/ε₀, as a mean over directions, is 0.247. The longitudinal polar modes that screen most lie between 14 and 60 meV. One mean stands for them only roughly. Of all this, only ε∞ counts as a value.", "Electrons, at Γ: the conductivity mass is 0.43, and α uses ⟨√m⟩² = 0.43. Summed over the polar modes, α is 3.86, and with a mean phonon of 28 meV the length √(ħ/2mω) is 17.8 Å. The polaron is bound by 115 meV, and its mass is 1.0. None of these numbers for the electrons counts as a value, since they rest on that soft vibration.", "Holes, at Γ: the conductivity mass is 10, and α uses ⟨√m⟩² = 13. Summed over the polar modes, α is 20.87, and with a mean phonon of 28 meV the length √(ħ/2mω) is 3.3 Å. The polaron is bound by 1370 meV, and its mass is 53000. With the band's anisotropy, the coupling is taken to add to the polaron's mass as α = 22.97 would in a round band. By direction and band, the masses run from about 8.1 to 31 or more, so one mass stands for them only roughly. The polaron's binding and mass are unsure, since so strongly coupled a carrier may well trap itself and hop, which a large polaron's model doesn't describe. None of these numbers for the holes counts as a value, since they rest on that soft vibration.", "The lowest vibration at Γ, at 20 cm⁻¹, is too near zero to tell whether the crystal would distort.", "The remaining notes are on the crystal's structure and ground state.", "The crystal lies 15 meV per atom above another structure of this formula, one from the Materials Project in space group Pnma too but with its atoms arranged differently."]}, "run_times": {"this_property": ["r²SCAN DFPT Γ-point phonons, permittivity and Born charges with their ground state (32 atoms, 54 k-points, further k-points of its own for the field's response): 88 s on 16 vCPUs (Intel Xeon).", "r²SCAN single point with band energies (32 atoms, 24 k-points, bands at 56 k-points): 13 s on 16 vCPUs (Intel Xeon).", "Together these used 27 vCPU-minutes."]}}